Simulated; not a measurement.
{"formula": "Zr2Pd2Cu2InAl", "space_group": "P-4m2", "property": "relaxed structure and formation energy", "method": {"name": "r²SCAN", "program": "dft", "known_error": "On alloys and other crystals with few anions or none in our tests, it missed measured formation enthalpies by 0.05 eV per atom and volumes by 1.5% on average. Its competing phases and elements may have used any of our builds. Put on one zero, their energies agreed within 0.13 meV per atom in nine of ten, but about one magnetic run in fifty ended in another state."}, "notes": ["A learned potential took the relaxation's first steps, and DFT finished it. No distortion of lower symmetry was looked for, except any that an order of spins or orbitals brings, so the crystal may be unstable against one.", "The hull is built from a list of measured and predicted phases of these elements, in the same method. Most of those were relaxed by a learned potential and then loosely by DFT, which in a few left the potential's cell as it was.", "In our tests the cohesive energies of 22 transition metals missed by 0.4 eV per atom on average, and a compound carries its elements' errors in proportion.", "The states at the Fermi level are averaged over about 0.1 eV.", "A label such as Zr1 counts that element's sites, in the structure's order.", "Our list of phases has no other structure of this formula, so none was compared."], "values": {"formation_energy_eV_per_atom": -0.579, "energy_above_hull_meV_per_atom": 10, "cohesive_energy_eV_per_atom": 4.75, "band_gap_eV": 0.0, "states_at_fermi_level_per_eV_per_atom": 0.37, "unenhanced_sommerfeld_coefficient_mJ_per_K2_per_mol_of_atoms": 0.88, "density_g_per_cm3": 8.38, "volume_Å3_per_atom": 16.46, "magnetic_order": "none", "dimensions_of_bonding": 3, "is_polar": false, "nearest_neighbours_Å": {"Pd–Al": 2.71, "Zr–Pd": 2.71, "Zr–Cu": 2.72, "Cu–In": 2.83}, "neighbours": {"Zr1": "4 Cu at 2.83 Å, 4 Pd at 2.84 Å, 4 In at 3.20 Å and 2 Al at 3.22 Å", "Zr2": "4 Pd at 2.71 Å, 4 Cu at 2.72 Å, 4 Al at 3.20 Å and 2 In at 3.22 Å", "Pd": "4 Zr (2 at 2.71 and 2 at 2.84 Å), 2 Al at 2.71 Å, 2 In at 2.84 Å and 5 Cu (1 at 3.01 and 4 at 3.20 Å)", "Cu": "4 Zr (2 at 2.72 and 2 at 2.83 Å), 2 Al at 2.72 Å, 2 In at 2.83 Å and 5 Pd (1 at 3.01 and 4 at 3.20 Å)", "In": "4 Cu at 2.83 Å, 4 Pd at 2.84 Å and 6 Zr (4 at 3.20 and 2 at 3.22 Å)", "Al": "4 Pd at 2.71 Å, 4 Cu at 2.72 Å and 6 Zr (4 at 3.20 and 2 at 3.22 Å)"}, "lowest_mixture_of_other_formulas": [{"formula": "Zr6Cu16Al7", "space_group": "Fm-3m", "share_of_atoms": 0.279, "formation_energy_eV_per_atom": -0.39, "structure_is_from": "the Materials Project"}, {"formula": "ZrPdIn", "space_group": "P-62c", "share_of_atoms": 0.245, "formation_energy_eV_per_atom": -0.683, "structure_is_from": "our own calculations"}, {"formula": "Zr2Pd2In", "space_group": "P4_2/mnm", "share_of_atoms": 0.216, "formation_energy_eV_per_atom": -0.726, "structure_is_from": "the Materials Project"}, {"formula": "ZrPdCu4", "space_group": "F-43m", "share_of_atoms": 0.144, "formation_energy_eV_per_atom": -0.342, "structure_is_from": "OQMD"}, {"formula": "PdAl", "space_group": "P2_13", "share_of_atoms": 0.115, "formation_energy_eV_per_atom": -0.926, "structure_is_from": "the Materials Project"}], "energy_above_that_mixture_meV_per_atom": 10}, "structure": {"cell": {"a": 4.525, "c": 6.431}, "sites": [["Zr", "1a", 0, 0, 0], ["Zr", "1c", 0.5, 0.5, 0.5], ["Pd", "2g", 0, 0.5, 0.2667], ["Cu", "2g", 0, 0.5, 0.7348], ["In", "1b", 0.5, 0.5, 0], ["Al", "1d", 0, 0, 0.5]], "relaxed_in": "r²SCAN", "before_relaxation": {"source": "a calculated one from the Open Quantum Materials Database", "space_group": "P-4m2", "cell": {"a": 4.553, "c": 6.461}, "sites": [["Zr", "1a", 0, 0, 0], ["Zr", "1c", 0.5, 0.5, 0.5], ["Pd", "2g", 0, 0.5, 0.2694], ["Cu", "2g", 0, 0.5, 0.7383], ["In", "1b", 0.5, 0.5, 0], ["Al", "1d", 0, 0, 0.5]]}}, "notes_on_the_results": {"notes": ["The formation energy is relative to ω-Zr (lower in r²SCAN than its usual form), fcc Pd (ferromagnetic in r²SCAN, unlike the real metal; the moments lower that metal by about 10 meV per Pd atom), fcc Cu, tetragonal In and fcc Al.", "No lower state came from starting with parallel or opposed spins."]}, "run_times": {"relaxation_and_ground_state": ["The learned potential PET-MAD, first guess at the structure, which DFT may not use (8 atoms): 20 s on 4 vCPUs (AMD EPYC).", "r²SCAN single point, 9 runs: from 8 s (8 atoms, 256 k-points, light settings) to 36 s (16 atoms, 128 k-points, spin-polarised, light settings) on 4 vCPUs (AMD EPYC), summing to 3.4 min.", "r²SCAN single point (16 atoms, 128 k-points, spin-polarised, light settings): 17 s on 16 vCPUs (AMD EPYC).", "r²SCAN relaxation (8 atoms, 256 k-points, 4 steps): 22 s on 4 vCPUs (AMD EPYC).", "r²SCAN single point with band energies (8 atoms, 360 k-points, bands at 160 k-points): 28 s on 4 vCPUs (AMD EPYC).", "Together these used 23 vCPU-minutes."]}}